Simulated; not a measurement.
{"formula": "In2S3", "space_group": "P2_1/m", "property": "spin–orbit splittings at the band edges", "method": {"name": "r²SCAN with spin–orbit coupling", "program": "dft", "known_error": "In our tests on 11 semiconductors with no atom heavier than tellurium, r²SCAN's split-off energies were typically 5% under the measured ones (in Carrier and Wei, arXiv:cond-mat/0403409), while its gaps are usually too narrow, and its spin splittings have had only one test against measurement (Sakano et al., arXiv:1205.3005)."}, "notes": ["The bands, and so the gap, were made self-consistent with spin–orbit coupling, with no atom moved.", "The crystal has an inversion, which with time reversal keeps every level twofold, so no band's spins are split.", "Coordinates of k are in the reciprocal axes of the conventional cell.", "The remaining notes are on the crystal's structure and ground state.", "The gap in r²SCAN is typically 20 to 30% too narrow, by our tests."], "caution": "The crystal's structure or ground state is in some doubt; see the notes after the results.", "values": {"r²SCAN_gap_without_the_coupling_eV": 1.83, "r²SCAN_gap_with_the_coupling_eV": 1.83, "valence_top_at": "near k = (0.5, 0.17, −0.5)", "conduction_bottom_at": "Γ", "valence_spin_splitting_meV": 0, "valence_spin_splitting_coefficient_α_eV_Å": 0, "conduction_spin_splitting_meV": 0, "conduction_spin_splitting_coefficient_α_eV_Å": 0}, "measured": ["Measured on In2S3 (I41/amd): band gap 2.12 eV (powder, optical characterisation).", "Measured on In2S3 (I41/amd): band gap 1.96 eV.", "Measured on In2S3 (β, I41/amd): band gap 2.0 eV (direct)."], "structure": {"cell": {"a": 6.588, "b": 3.945, "c": 11.343, "beta": 120.45}, "sites": [["In", "2e", 0.2231, 0.25, 0.121], ["In", "2e", 0.2068, 0.25, 0.4838], ["S", "2e", 0.4656, 0.25, 0.3665], ["S", "2e", 0.7715, 0.25, 0.013], ["S", "2e", 1.0566, 0.25, 0.6538]], "relaxed_in": "r²SCAN", "starting_structure": "a calculated one from the Open Quantum Materials Database"}, "ground_state": {"method": "r²SCAN", "program": "dft", "energy_above_hull_meV_per_atom": 35, "magnetic_order": "none"}, "notes_on_the_results": {"notes": ["Without the coupling, neither edge is a threefold level that lies clear of the other bands, so no split-off energy is given.", "The remaining notes are on the crystal's structure and ground state.", "The crystal's relaxation moved far from the starting structure.", "The crystal lies 35 meV per atom above another structure of this formula, a measured one (COD 4000813) in space group I4_1/amd."]}, "run_times": {"this_property": ["r²SCAN+SOC single point with band energies (10 atoms, 36 k-points, with a search for the band edges over many further k-points): 8 s on 16 vCPUs (AMD EPYC)."]}}